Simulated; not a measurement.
{"formula": "NbVC2", "space_group": "R-3m", "property": "orbital make-up of the electronic states", "method": {"name": "r²SCAN, with Löwdin's projections of the states", "program": "our DFT code", "known_error": "In our tests on 61 crystals, our DFT code and VASP agreed within 0.05 eV on a centre and 1 point on a share nine times in ten, but another choice of orbitals often changes a share by 10 to 60% of itself, and typically moves a centre by 0.1 eV, or by 0.3 for an early metal's d and 0.7 for a metal's p."}, "notes": ["Our DFT code projects the states on free atoms' orbitals, made orthogonal by Löwdin's method, and our own script averages over energy, so counts and shares are approximate.", "A shell's centre is the mean energy of the middle 80% of its filled states, over all its element's atoms, and its marks are the means around their 10% and 90% points. Its count includes its share of the bonds, so a formally empty shell has one too.", "Energies are from the Fermi level, and states are counted down to −17 eV. A shell may have gaps between its marks, so its centre is a mean and needn't be a level. Weight in a distant band can pull a mark far out, and the centre too.", "Densities of states are of both spins, and are converged to about 5%, except beside narrow peaks and in dips. Those at the Fermi level are averaged over about 0.1 eV, so beside a steep edge they take in its tail.", "The rest of the states lies in shells that aren't named, such as most elements' outer s, or in no orbital, as between the atoms. Most metals' empty p shells aren't projected on, so their neighbours' counts and shares take in part of that weight."], "caution": "The crystal's structure or ground state is in some doubt; see the notes after the results.", "structure": {"cell": {"a": 3.071, "c": 14.882}, "sites": [["Nb", "3a", 0, 0, 0], ["V", "3b", 0, 0, 0.5], ["C", "6c", 0, 0, 0.2451]], "relaxed_in": "r²SCAN", "starting_structure": "a calculated one from the Alexandria database"}, "values": {"filled_shells": {"Nb 4d": {"electrons_per_atom": 3.9, "centre_eV": null, "lower_mark_eV": null, "upper_mark_eV": -1.4}, "V 3d": {"electrons_per_atom": 3.7, "centre_eV": -3.44, "lower_mark_eV": -7.7, "upper_mark_eV": -0.4}, "C 2p": {"electrons_per_atom": 3.3, "centre_eV": -4.44, "lower_mark_eV": -6.4, "upper_mark_eV": -1.9}}, "states_at_the_fermi_level_per_eV_per_atom": 0.39, "mean_states_per_eV_per_atom_in_ranges_from_the_fermi_level": {"−1.5 to 0 eV": 0.32, "−0.3 to 0 eV": 0.47, "0 to 0.3 eV": 0.37, "0 to 1.5 eV": 0.73}, "shares_at_the_fermi_level_percent": {"V 3d": 60, "Nb 4d": 22, "C 2p": 16, "the rest": 3}, "states_at_the_fermi_level_per_eV_per_atom_of_its_element": {"Nb 4d": 0.34, "V 3d": 0.94, "C 2p": 0.13}}, "ground_state": {"method": "r²SCAN", "program": "our DFT code", "energy_above_hull_meV_per_atom": 84, "magnetic_order": "antiferromagnetic", "kind_of_order_is_decided_in_this_method": false}, "notes_on_the_results": {"notes": ["Part of Nb 4d lies far down, among the s bands, which pull its lower mark down to −10.9 eV, and can pull its centre too, which comes out at −4.93 eV, so neither is given as a value.", "Within 1.5 eV of the Fermi level the density of states, per eV and atom and averaged over about 0.1 eV, is highest (1.15) at +1.00 eV. Within 1.5 eV of the Fermi level it is lowest (0.14) at the lower end of that range.", "The remaining notes are on the crystal's structure and ground state.", "The magnetic order is undecided, since the lowest states are too close to rank with confidence. DFT often gives a metal weak moments that the real one lacks, so this one's may not be real."]}, "run_times": {"this_property": ["Our DFT code, r²SCAN single point with density of states (8 atoms, 588 k-points, 3,549-point k-mesh for the density of states, spin-polarised): 30 s on 16 vCPUs (AMD EPYC)."]}}